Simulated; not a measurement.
{"formula": "Zr2ON2", "space_group": "P1", "property": "point defect", "of": {"defect": "O on N's site", "site": ["N", "1a", 0.4851, 0.7976, 0.5154]}, "method": {"name": "HSE06 supercell at one k-point, with the atoms held where r²SCAN left them after a search in PBEsol, and corrected for its size", "program": "VASP 6.6.1, with our DFT code for the band gap and the permittivities, and pydefect 0.10.1 for the correction"}, "notes": ["Charges from +1 to −1 were calculated, in a supercell of 80 atoms whose images lie 10.1 Å apart. There, at one mean-value k-point, away from Γ, VASP relaxed 13 defect structures with PBEsol, and then, with r²SCAN, the best at each charge that the defect held. A relaxation stops, often at its first step in the second functional, once it is predicted to gain under 4 meV more in the first or 8 meV in the second, and that gain is counted. One that runs out of steps may have up to 50 meV left. The size correction (after Kumagai and Oba) uses a static permittivity of 26 to 30 by axis. Of three sites it is on the one that is lowest at a charge of +1, by 0.11 and 0.26 eV in PBEsol. Its other charges were started only there, and on another site its levels may differ. Of the 16 sites that N has, only three were calculated.", "Only the nearest neighbours are listed, so longer bonds may be left out.", "The remaining notes are on the crystal's structure and ground state.", "The gap in r²SCAN is typically 20 to 30% too narrow, by our tests."], "caution": "Some of these results are doubtful; see the notes after them.", "structure": {"cell": {"a": 8.784, "b": 8.788, "c": 8.79, "alpha": 109.63, "beta": 109.41, "gamma": 109.35}, "sites": [["Zr", "1a", 0, 0, 0], ["Zr", "1a", 0.0012, 0.4944, 0.5106], ["Zr", "1a", 0.0302, 0.2719, 0.8198], ["Zr", "1a", 0.21, 0.2385, 0.5383], ["Zr", "1a", 0.2387, 0.0142, 0.7858], ["Zr", "1a", 0.2442, 0.5279, 0.2992], ["Zr", "1a", 0.2882, 0.8159, 0.0389], ["Zr", "1a", 0.4627, 0.7696, 0.749], ["Zr", "1a", 0.4892, 0.0564, 0.5672], ["Zr", "1a", 0.5119, 0.5708, 0.0764], ["Zr", "1a", 0.529, 0.2729, 0.3287], ["Zr", "1a", 0.7157, 0.7443, 0.5426], ["Zr", "1a", 0.7391, 0.5291, 0.7797], ["Zr", "1a", 0.7413, 0.0186, 0.2923], ["Zr", "1a", 0.7876, 0.3154, 0.0439], ["Zr", "1a", 0.9616, 0.7697, 0.2564], ["O", "1a", 0.0242, 0.7512, 0.0315], ["O", "1a", 0.2342, 0.5567, 0.0456], ["O", "1a", 0.2908, 0.3005, 0.824], ["O", "1a", 0.4725, 0.4809, 0.2714], ["O", "1a", 0.5227, 0.0641, 0.8366], ["O", "1a", 0.7342, 0.2477, 0.2363], ["O", "1a", 0.7813, 0.2852, 0.7797], ["O", "1a", 0.9894, 0.0372, 0.2551], ["N", "1a", 0.0071, 0.2542, 0.0601], ["N", "1a", 0.0186, 0.5684, 0.2999], ["N", "1a", 0.2052, 0.7559, 0.7557], ["N", "1a", 0.2159, 0.9833, 0.5178], ["N", "1a", 0.2618, 0.49, 0.5256], ["N", "1a", 0.2816, 0.0721, 0.0606], ["N", "1a", 0.4769, 0.3012, 0.5524], ["N", "1a", 0.4851, 0.7976, 0.5154], ["N", "1a", 0.5129, 0.0191, 0.324], ["N", "1a", 0.5205, 0.7866, 0.0185], ["N", "1a", 0.7003, 0.5104, 0.012], ["N", "1a", 0.72, 0.7672, 0.8053], ["N", "1a", 0.7611, 0.7989, 0.3323], ["N", "1a", 0.7878, 0.5335, 0.556], ["N", "1a", 0.974, 0.2637, 0.5613], ["N", "1a", 0.9777, 0.9957, 0.742]], "relaxed_in": "r²SCAN", "starting_structure": "a calculated one from the Materials Project"}, "values": {"host_band_gap_eV": 2.65, "stable_charges": [1, 0], "transition_levels": [{"charges": "+1/0", "above_valence_band_eV": 2.64, "below_conduction_band_eV": 0.01, "kind": "shallow donor"}]}, "ground_state": {"method": "r²SCAN", "program": "our DFT code", "energy_above_hull_meV_per_atom": 0, "magnetic_order": "none"}, "notes_on_the_results": {"notes": ["VASP then ran HSE06 on three of the defect's structures and on the perfect cell, with the atoms held. Those are the states that were stable in r²SCAN or might become so, and the hybrid hasn't tested any other charge. The valence-band top is the perfect cell's highest level, moved by r²SCAN's step from its k-point to the true top, and the gap of 2.6 eV is HSE06's by our DFT code.", "As the Fermi level rises through the gap, the defect's charge goes from +1 to 0. (+1/0) is shallow: no deeper state of its electron was found, and a hydrogen-like model with a calculated band mass of 0.67 free-electron masses binds it by roughly 0.011 eV. No negative state was found to be stable in the gap (though the crossing (+1/−1) lies only 0.29 eV inside the conduction band).", "Counting from the valence-band top, the study from r²SCAN's energies, in the same gap, has (+1/0) shallow, about 0.011 eV from the conduction-band bottom by a hydrogen-like model.", "At a charge of +1, it has 4 Zr at 2.21 to 2.27 Å, where N had 4 Zr at 2.15 to 2.21 Å.", "In HSE06 some of the charge is in a band at a charge of 0, so that state is left out.", "At a charge of −1 the extra electrons spread widely from each of the search's usual starting structures that settled in PBEsol, whose conduction band lies too low. So four distorted starting structures were relaxed again at a k-point where that band lies 0.56 eV higher. The lowest structure that kept those electrons localised was relaxed in r²SCAN at the usual k-point, and kept them there too.", "These further numbers aren't settled. A state at a charge of 0 isn't counted, since some of the charge is in a band. If it is counted, then by HSE06's own states, at +1, 0 and −1, (+1/0) lies 0.22 eV inside the conduction band. The energy of so spread an electron depends on the cell. At its one k-point, the perfect crystal's lowest empty level lies 0.41 eV above the conduction-band bottom, and the electron gains up to 0.13 eV by exchange with itself.", "A shallow level's depth isn't the hybrid's own, since the model takes its mass and permittivity from the study in r²SCAN. HSE06 often makes so wide a gap too narrow, by a few tenths of an eV or, in the widest, by over 2 eV, so levels may lie further from one edge or both than is given, and one just inside the true gap may be missed.", "Another form of this crystal is 2 meV per atom lower, so this one may be unstable to a distortion that this supercell can't hold."], "on_the_method": {"known_error": "This sort of defect wasn't checked systematically, but donors' levels deeper than 0.1 eV were 0.3 eV from measured ones on average, and anion vacancies' 0.5 eV."}}, "run_times": {"this_property": ["Our DFT code, r²SCAN single point (40 atoms, 3×3×3 k-mesh): 23 s on 16 vCPUs (Intel Xeon).", "Our DFT code, HSE06 single point with band energies (40 atoms, 3×3×3 k-mesh, bands at 2 k-points): 7.7 min on 32 vCPUs (Intel Xeon).", "Our DFT code, r²SCAN single point with band energies (40 atoms, 48 k-points, bands at 4 k-points): 19 s on 16 vCPUs (Intel Xeon).", "Our DFT code, r²SCAN DFPT Γ-point phonons, permittivity and Born charges with their ground state (40 atoms, 3×3×3 k-mesh, further k-points of its own for the field's response): 8.4 min on 16 vCPUs (Intel Xeon).", "pydefect, finite-size charge corrections, 15 runs: 2 to 3 s each on 4 vCPUs, summing to 33 s.", "Its runs, timed or not, include those on the perfect crystal, and the semilocal search for the defect's structures."]}}